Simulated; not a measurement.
{"formula": "SmAsS", "space_group": "Pnma", "property": "plasma frequency and Fermi velocity", "method": {"name": "r²SCAN", "program": "Our DFT code and BoltzTraP2 26.3.1", "known_error": "In our tests on 28 metals, its plasma frequencies missed the measured ones by 13% in the median and were mostly too high, most of all in the magnets Fe and FeSn, at 1.7 and 2.6 times the measured."}, "notes": ["The remaining notes are on the crystal's structure and ground state.", "Sm is calculated as trivalent, with its 4f electrons held in the core, so their moment and levels are left out. Its PAW file is pslibrary's, regenerated with an added f projector that was set by agreement with VASP.", "Sm's empty 4f level may really lie below the conduction band, and narrow the gap."], "caution": "Some of these results are doubtful; see the notes after them.", "values": {"plasma_frequency_eV": null, "rms_fermi_velocity_1e5_m_per_s": null, "resistivity_times_mean_free_path_1e-16_ohm_m2": null}, "structure": {"cell": {"a": 17.316, "b": 3.872, "c": 3.919}, "sites": [["Sm", "4c", 0.1454, 0.25, 0.2666], ["As", "4c", 0.0016, 0.25, 0.7886], ["S", "4c", 0.3132, 0.25, 0.2641]], "relaxed_in": "r²SCAN", "starting_structure": "a measured one from the Crystallography Open Database"}, "ground_state": {"method": "r²SCAN", "program": "our DFT code", "energy_above_hull_meV_per_atom": 0, "magnetic_order_without_4f_moments": "none"}, "notes_on_the_results": {"notes": ["The sums over the Fermi surface are at 300 K, without spin–orbit coupling. The plasma frequency is Drude's, unscreened. All electrons are taken to have one mean free path λ, which isn't calculated. Correlations that make electrons heavier are left out. The figures below failed a check, so they are only a guide, and aren't given as values.", "The plasma frequency is 0.67 eV along b, 0.38 along c and 0.08 along a, with a root mean square of 0.44. The root-mean-square velocity is 6.05 × 10⁵ m/s. On their own k-mesh, these sums have 0.005 states per eV and atom at the Fermi level.", "The resistivity times λ is 835 × 10⁻¹⁶ Ω m² along b, 1800 along c and 30000 along a, with a harmonic mean of 1700. A product of over 999 isn't given as a value, since it is only rough, and the k-mesh's noise can make it far too low.", "With under 0.02 states per eV and atom at the Fermi level the sums are unsure, since the k-meshes may miss or misjudge such small pockets of carriers. The valence and conduction bands overlap by next to nothing, if at all, so the number of carriers depends strongly on the temperature.", "These figures aren't settled: between the two densest k-meshes that were used, the lowest, the middle and the highest plasma frequency differ by 0.02, 0.08 and 0.13 eV, and their root mean square by 21%.", "A plasma frequency under 0.2 eV may be mostly the k-mesh's noise.", "These figures fail our check of the slopes at some points, where the interpolated ones are about 10% too shallow.", "The remaining notes are on the crystal's structure and ground state.", "The ground state's bands, in r²SCAN, touch or overlap only slightly, and that functional can close a real gap."]}, "run_times": {"this_property": ["Our DFT code, r²SCAN single point with band energies, 26 runs (12 atoms, 80 k-points): from 9 s (bands at 70 k-points) to 63 s (bands at 1,260 k-points) on 16 vCPUs (AMD EPYC), summing to 17 min.", "BoltzTraP2, band interpolation and Boltzmann transport, 5 runs (12 atoms): from 5 s (6 bands, 70 irreducible k-points) to 52 s (6 bands, 2,520 irreducible k-points) on 4 vCPUs (AMD EPYC), summing to 76 s.", "BoltzTraP2, band interpolation and Boltzmann transport, 2 runs (12 atoms, 6 bands): 2.6 min (6,732 irreducible k-points) and 15 min (13,671 irreducible k-points) on 32 vCPUs (AMD EPYC).", "Together these used 14 vCPU-hours."]}}